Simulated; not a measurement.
{"property": "how strain changes a hop's barrier", "host": "wurtzite AlN", "formula": "AlN", "defect": "an interstitial B", "symbol": "B_i", "method": "Plane-wave PAW DFT, in a supercell of 160 sites with one k-point away from Γ, Gaussian smearing of 0.01 eV and no symmetry, at 0 K and without vibrations, dispersion or spin–orbit coupling. The starts are the lowest form and the highest saddle of the lowest path for long-range travel that a search with elastic bands had found in r²SCAN, without strain and with an older build. r²SCAN relaxed the atoms to 0.005 eV/Å without strain, and to 0.01 at each strain of the series. The saddle, to twice those forces, came from a minimum-mode search that tested its curvature and order once but not its ends, and was mostly followed by relaxations across that mode and our own Newton steps along it. HSE06 and PBEsol each moved the atoms again, without strain. Each method has its own lattice and elastic constants, and its cutoff's middle is 570 eV in r²SCAN, 510 eV in HSE06 and 510 eV in PBEsol. Each relaxed cell was searched for lower electronic states. A strained one starts from the unstrained structure and magnetic order, so another form may come lower under strain. Dipoles come from the stress less the perfect supercell's, averaged over the defect's own symmetry. Charged formation energies have Kumagai and Oba's correction, with r²SCAN's static permittivity and its slope in the strain. Their dipoles take the band edge's own slope, in place of the program's estimated offset. A barrier is a plain difference of energies.", "known_error": "This kind missed its check against measurements. The main methods missed five measured migration volumes, all small, by 93% of their mean size on average. Only one was in a host with a gap, germanium, where r²SCAN has the right sign but over twice the size. No saddle's anisotropy was checked. A migration volume can depend on the supercell's size, mostly in oxides and Ge. In r²SCAN a larger supercell changed 13 of 77 migration volumes by over 10% and 0.5 Å³, with a median of 19% among those. Ten of them were among the 32 in oxides, and two among the five in Ge.", "definitions": "Strain and stress are positive in tension. The conventional cell's a lies along x and its b in the plane of x and y, and tensors are listed as xx, yy, zz, yz, xz and xy. The elastic dipole is minus the formation energy's slope in the strain, with the atoms' chemical potentials fixed. The relaxation volume is that energy's slope in the pressure, where 1 Å³ is 6.24 meV/GPa. It's the crystal's change of volume at a fixed number of sites. An atom's listed neighbours are only its nearest, and may leave out bonds that are over about a tenth longer. A charged defect's values depend on where its electrons go, and have the Fermi level tied to the valence band's top unless they name the conduction band. Where a strain splits either edge, dipoles and slopes take its mean. The barrier is the saddle's energy over the lowest form's, which needn't lie beside it, and leaves out the defect's formation. The migration dipole is the saddle's less the mean over the lowest form's orientations, and a positive migration volume means that pressure raises the barrier. Under biaxial strain the crystal is a film on the named plane with a free face, and under uniaxial stress a bar along the named direction with free sides, both by linear elasticity. Slopes are for the printed orientation under each equivalent plane or direction. The series takes at each sign the one that lowers the energy most, as if the defect could turn, and does so for the form and the saddle separately, so it gives the easiest copy of this hop, which needn't be enough for long-range travel. The barrier's slopes hold only while a strain splits the lowest form's orientations by less than kT.", "notes": ["This charge needn't be the stable one at a given Fermi level.", "Without strain, one such path runs only within one plane, or any equivalent one, and the search found none as low that spreads further."], "host_crystal": {"space_group": "P6_3mc", "a_b_c_Å": {"r²SCAN": [3.107, 3.107, 4.979], "HSE06": [3.105, 3.105, 4.968], "PBEsol": [3.113, 3.113, 4.982]}, "volume_per_atom_Å3": {"r²SCAN": 10.41, "HSE06": 10.37, "PBEsol": 10.45}, "bulk_modulus_GPa": {"r²SCAN": 210, "HSE06": 212, "PBEsol": 200}, "elastic_constants_in_r²SCAN_GPa": {"C11": 407, "C12": 137, "C13": 105, "C33": 383, "C44": 123, "C66": 135}, "band_gap_eV": {"r²SCAN": 4.91, "HSE06": 5.62, "PBEsol": 4.11}, "gap_under_pressure_meV_per_GPa": {"r²SCAN": 42.1, "HSE06": 43.7, "PBEsol": 41.2}}, "lowest_form": {"charge": 3, "net_spin_μB": 0, "structure_in_r²SCAN": {"point_group_within_0.1_Å": "3m", "in_words": "One B lies between the sites, with 3 N at 1.49 Å. The host's other largest moves are N by 0.31 Å, N by 0.31 Å and N by 0.31 Å.", "nearest_atoms_Å": ["B 0.00 0.00 0.00", "N 1.29 -0.74 0.11", "N -1.29 -0.74 0.11", "N 0.00 1.49 0.11"]}, "Bader_charges_and_volumes_in_r²SCAN": "B +2.18 e and 2.0 Å³; the perfect host's Al +2.50 e and 3.7 Å³; the perfect host's N -2.50 e and 17.1 Å³", "elastic_dipole_eV": {"r²SCAN": [-0.4, -0.4, 32.5, 0.0, 0.0, 0.0], "HSE06": [-0.9, -0.9, 31.7, 0.0, 0.0, 0.0], "PBEsol": [-0.8, -0.8, 31.5, 0.0, 0.0, 0.0]}, "relaxation_volume_Å3": {"r²SCAN": 9.1, "HSE06": 8.6, "PBEsol": 9.1}, "relaxation_volume_with_the_Fermi_level_at_the_conduction_band_Å3": {"r²SCAN": 29.4, "HSE06": 29.6, "PBEsol": 28.9}}, "saddle": {"charge": 3, "net_spin_μB": 0, "structure_in_r²SCAN": {"point_group_within_0.1_Å": "1", "in_words": "One B lies between the sites, with 2 N at 1.37 to 1.45 Å and 1 Al at 2.04 Å. One Al lies between the sites, with 4 N at 1.80 to 1.88 Å, 1 B at 2.04 Å and 2 Al at 2.43 to 2.51 Å. A site of Al, which in the perfect crystal has 4 neighbours at a mean 1.89 Å, is empty, with 2 N at 1.55 to 1.69 Å and 2 N at 1.96 to 2.08 Å from its middle. The host's other largest moves are Al by 0.78 Å, N by 0.46 Å and Al by 0.36 Å.", "nearest_atoms_Å": ["Al -0.02 0.32 -1.02", "B 0.10 -0.46 0.86", "N -0.08 0.03 2.13", "N 1.22 -0.67 -0.04", "N -1.45 -0.70 -0.35", "N -0.07 2.07 -0.63", "N -0.10 0.19 -2.87", "Al -0.09 2.23 -2.53", "Al -1.73 -0.83 -2.46", "Al 1.52 -0.79 -3.10"]}, "Bader_charges_and_volumes_in_r²SCAN": "B +2.07 e and 2.6 Å³; Al +2.50 e and 3.4 Å³", "elastic_dipole_eV": {"r²SCAN": [-0.1, 7.9, 29.8, -7.1, 1.8, 0.4], "HSE06": [-0.2, 7.4, 29.2, -6.8, 2.2, 0.4], "PBEsol": [0.6, 7.4, 29.1, -6.2, 2.2, 0.3]}, "relaxation_volume_Å3": {"r²SCAN": 10.4, "HSE06": 10.0, "PBEsol": 10.8}, "relaxation_volume_with_the_Fermi_level_at_the_conduction_band_Å3": {"r²SCAN": 30.7, "HSE06": 31.0, "PBEsol": 30.6}}, "hop": {"largest_moves_between_its_ends": "B by (0.7, 0.2, 0.2) Å", "barrier_eV": {"r²SCAN": 1.11, "HSE06": 1.18, "PBEsol": 1.14}, "migration_dipole_eV": {"r²SCAN": [0.4, 8.5, -2.6, -7.1, 1.8, 0.4], "HSE06": [0.8, 8.4, -2.4, -6.8, 2.2, 0.4], "PBEsol": [1.6, 8.4, -2.3, -6.2, 2.2, 0.3]}, "migration_volume_Å3": {"r²SCAN": 1.4, "HSE06": 1.5, "PBEsol": 1.8}, "slopes_of_the_barrier": {"meV_per_%_of_biaxial_strain": {"(0 0 1)": {"r²SCAN": -103, "HSE06": -105, "PBEsol": -113}}, "meV_per_%_of_strain_under_uniaxial_stress": {"[1 0 0]": {"r²SCAN": 15, "HSE06": 11, "PBEsol": 4}, "[1 1 0]": {"r²SCAN": -67, "HSE06": -66, "PBEsol": -65}, "[0 1 0]": {"r²SCAN": -59, "HSE06": -57, "PBEsol": -58}}}, "classical_rates_with_an_assumed_prefactor_of_1e13_per_s": {"at_400_°C": {"log10_of_hops_per_s": {"r²SCAN": 4.7, "HSE06": 4.2, "PBEsol": 4.5}, "factor_at_1_GPa_of_pressure": {"r²SCAN": 0.86, "HSE06": 0.85, "PBEsol": 0.83}, "range_of_the_methods_in_decades": 0.5}, "at_1000_°C": {"log10_of_hops_per_s": {"r²SCAN": 8.6, "HSE06": 8.3, "PBEsol": 8.5}, "factor_at_1_GPa_of_pressure": {"r²SCAN": 0.92, "HSE06": 0.92, "PBEsol": 0.9}, "range_of_the_methods_in_decades": 0.3}}}, "agreement_of_the_methods": "Each of the defect's volumes and slopes has 3 methods. Of the 9 that aren't close to zero, they agree on every sign, and their range is a median 6% of the largest size.", "series_in_r²SCAN": {"hydrostatic_pressure": {"volume_change_%": [-1.5, 0.0, 1.5], "pressure_GPa": [3.24, 0.0, -3.05], "lowest_form": {"mean_distance_from_B_to_its_3_nearest_N_Å": [1.492, 1.493, 1.494]}, "saddle": {"mean_distance_from_B_to_its_2_nearest_N_Å": [1.404, 1.41, 1.416]}, "barrier_eV": [1.144, 1.114, 1.09]}, "biaxial_strain_on_(0 0 1)": {"strain_%": [-2.0, -1.0, 0.0, 1.0, 2.0], "stress_GPa": [-10.58, -5.08, 0.0, 4.68, 8.97], "volume_change_per_unit_strain": 1.45, "lowest_form": {"mean_distance_from_B_to_its_3_nearest_N_Å": [1.488, 1.491, 1.493, 1.494, 1.494]}, "saddle": {"mean_distance_from_B_to_its_2_nearest_N_Å": [1.4, 1.405, 1.41, 1.415, 1.419]}, "barrier_eV": [1.357, 1.227, 1.114, 1.021, 0.949]}, "uniaxial_stress_along_[1 0 0]_unless_another_is_named": {"strain_%": [-1.0, 0.0, 1.0], "stress_GPa": [-3.56, 0.0, 3.39], "volume_change_per_unit_strain": 0.52, "lowest_form": {"mean_distance_from_B_to_its_3_nearest_N_Å": [1.493, 1.493, 1.494]}, "saddle": {"direction": ["[1 0 0]", null, "[1 1 0]"], "mean_distance_from_B_to_its_2_nearest_N_Å": [1.405, 1.41, 1.411]}, "barrier_eV": [1.102, 1.114, 1.05]}}, "run_times": ["r²SCAN relaxation and search for lower states of the perfect supercell, in the DFT code (160 atoms): 79 s on 8 vCPUs (AMD EPYC).", "r²SCAN relaxation and search for lower states, in the DFT code (161 atoms): 92 s on 8 vCPUs (AMD EPYC).", "r²SCAN relaxations and searches for lower states under strain of the perfect supercell, in the DFT code, 4 runs (160 atoms): 119 to 241 s each on 8 vCPUs (AMD EPYC).", "r²SCAN relaxations and searches for lower states under strain, in the DFT code (161 atoms): 518 s on 8 vCPUs (AMD EPYC).", "r²SCAN saddle search and search for lower states, in the DFT code (161 atoms): 375 s on 8 vCPUs (AMD EPYC).", "r²SCAN saddle searches and searches for lower states under strain, in the DFT code (161 atoms): 571 s on 8 vCPUs (AMD EPYC).", "HSE06 relaxation and search for lower states of the perfect supercell, in the DFT code (160 atoms): 27 s on one H200.", "HSE06 relaxation and search for lower states, in the DFT code (161 atoms): 27 s on one H200.", "HSE06 saddle search and search for lower states, in the DFT code (161 atoms): 40 s on one H200.", "PBEsol relaxation and search for lower states of the perfect supercell, in the DFT code (160 atoms): 36 s on 8 vCPUs (AMD EPYC).", "PBEsol relaxation and search for lower states, in the DFT code (161 atoms): 42 s on 8 vCPUs (AMD EPYC).", "PBEsol saddle search and search for lower states, in the DFT code (161 atoms): 55 s on 8 vCPUs (AMD EPYC)."]}